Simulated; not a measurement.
{"formula": "Mg6In5", "space_group": "Cmmm", "property": "electric field gradients and quadrupole couplings", "method": {"name": "r²SCAN", "program": "dft", "known_error": "In our tests on 74 crystals, 83 quadrupole couplings of various elements lay typically 10% from the measured ones, and within 25% four times in five, though small ones can be far off."}, "notes": ["The gradients are for atoms at rest. Vzz is the tensor's principal value of largest size. A coupling is the size of eQVzz/h, for the isotope's tabulated quadrupole moment Q (Stone, IAEA, INDC(NDS)-0833, 2021). A site's number counts its element's sites in the structure's order.", "Spin–orbit coupling is left out, which can move the gradients at and beside In. In our tests it moved some heavy elements' by next to nothing, and Bi's in Bi₂Se₃ by over half."], "caution": "Some of these results are doubtful; see the notes after them.", "values": {"sites": {"Mg1": {"Vzz_1e21_V_per_m2": -0.75, "asymmetry": 0.19, "isotope": "25Mg", "quadrupole_coupling_size_MHz": 3.62, "highest_NQR_line_MHz": 1.08}, "Mg2": {"Vzz_1e21_V_per_m2": 0.38, "asymmetry": 0.43, "isotope": "25Mg", "quadrupole_coupling_size_MHz": 1.85, "highest_NQR_line_MHz": 0.537}, "In1": {"Vzz_1e21_V_per_m2": -4.28, "asymmetry": 0.18, "Vzz_axis": "along c", "isotope": "115In", "quadrupole_coupling_size_MHz": 79.9, "highest_NQR_line_MHz": 13.3}, "In2": {"Vzz_1e21_V_per_m2": -2.94, "asymmetry": 0.03, "Vzz_axis": "along c", "isotope": "115In", "quadrupole_coupling_size_MHz": 55.0, "highest_NQR_line_MHz": 9.16}, "In3": {"Vzz_1e21_V_per_m2": -3.75, "asymmetry": 0.06, "Vzz_axis": "along c", "isotope": "115In", "quadrupole_coupling_size_MHz": 70.0, "highest_NQR_line_MHz": 11.7}}}, "structure": {"cell": {"a": 4.543, "b": 13.572, "c": 8.518}, "sites": [["Mg", "4k", 0, 0, 0.2671], ["Mg", "8n", 0, 0.3347, 0.2564], ["In", "2b", 0.5, 0, 0], ["In", "4i", 0, 0.1681, 0], ["In", "4j", 0, 0.1669, 0.5]], "relaxed_in": "r²SCAN", "starting_structure": "a calculated one from the Alexandria database"}, "ground_state": {"method": "r²SCAN", "program": "dft", "energy_above_hull_meV_per_atom": 54, "magnetic_order": "none"}, "notes_on_the_results": {"notes": ["At In2, a coarser mesh of k-points changes the gradient by 9%.", "By Löwdin's projections, In1's p orbital along the axis of Vzz holds 1.25 electrons, and the two across it 0.84 each on average; In2's p orbital along the axis of Vzz holds 1.09 electrons, and the two across it 0.83 each on average; In3's p orbital along the axis of Vzz holds 1.16 electrons, and the two across it 0.97 each on average. These counts move charge from anions to cations, so they compare only between sites with like neighbours, and to about 0.03 electron. In our tests such counts followed large changes of a gradient, but not always those of about 10%.", "At Mg1 and Mg2, a coarser mesh of k-points may change the gradient by up to a quarter, or by 0.04 × 10²¹ V/m² where it is small.", "The remaining notes are on the crystal's structure and ground state.", "The crystal's relaxation began in space group C2/m with 11 atoms in the primitive cell, and ended within 0.03 Å of the higher symmetry of space group Cmmm."]}, "run_times": {"this_property": ["r²SCAN single point with electric field gradients (11 atoms, 750 k-points): 9 s on 16 vCPUs (AMD EPYC).", "r²SCAN single point with electric field gradients (11 atoms, 324 k-points): 40 s on 4 vCPUs (Intel Xeon).", "r²SCAN single point (11 atoms, 324 k-points): 47 s on 4 vCPUs (Intel Xeon).", "Together these used 8.2 vCPU-minutes."]}}